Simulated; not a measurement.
{"formula": "InCrS3", "space_group": "Cmc2_1", "property": "effective masses", "method": {"name": "r²SCAN+rVV10 without spin–orbit coupling or phonons, as the bare bands' conductivity masses, averaged over each edge's carriers at 300 K", "program": "The DFT code and BoltzTraP2 26.3.1"}, "notes": ["The layers lie in the ac plane.", "A carrier's mass is the harmonic mean over directions.", "The distance to the next band is the least at one k-point, among the states within 0.1 eV of the edge.", "The masses are averaged over magnetic domains.", "Spin–orbit coupling on its heavy atoms can change the masses markedly.", "The moments are held in their order, which a real crystal may have lost at 300 K. Another order, even of nearly the same energy, can halve or double a heavy mass.", "The remaining notes are on the crystal's structure and ground state.", "Without a U, the gap in r²SCAN+rVV10 of a compound with moments on an open d shell can be several times too narrow.", "r²SCAN+rVV10 can choose the wrong magnetic order, or give one to a crystal that really has none."], "caution": "Some of these results are doubtful; see the notes after them.", "structure": {"cell": {"a": 3.737, "b": 17.846, "c": 6.153}, "sites": [["In", "4a", 0, 0.1178, 0], ["Cr", "4a", 0, 0.3276, 0.0499], ["S", "4a", 0, 0.1069, 0.3892], ["S", "4a", 0, 0.2337, 0.7544], ["S", "4a", 0, 0.435, 0.2948]], "relaxed_in": "r²SCAN+rVV10", "starting_structure": "a calculated one from the Alexandria database"}, "values": {"electron_mass_mₑ": 10, "electron_masses_by_direction_mₑ": {"along a": 5.7, "along b": 16, "along c": 20}, "electron_mass_within_layers_mₑ": 8.9, "electron_density_of_states_mass_mₑ": 9.0, "effective_density_of_conduction_states_at_300_K_per_cm3": 6.8e+20, "distance_to_the_next_conduction_band_of_its_spin_eV": 0.17, "hole_mass_mₑ": 0.8, "hole_masses_by_direction_mₑ": {"along b": 0.4, "along c": 1.5, "along a": 1.8}, "hole_mass_within_layers_mₑ": 1.6, "hole_density_of_states_mass_mₑ": 1.1, "effective_density_of_valence_states_at_300_K_per_cm3": 2.8e+19, "distance_to_the_next_valence_band_of_its_spin_eV": 0.27}, "ground_state": {"method": "r²SCAN+rVV10", "program": "dft", "energy_above_hull_meV_per_atom": 69, "magnetic_order": "antiferromagnetic"}, "notes_on_the_results": {"notes": ["The magnetic cell is twice as large as the crystal's primitive cell. That folds the bands, so the next band can be the same one, brought from another wavevector."], "on_the_method": {"known_error": "We have no test on magnets or on bands as narrow as its electrons', whose masses depend strongly on the functional, and whose real carriers often hop as small polarons."}}, "run_times": {"this_property": ["r²SCAN+rVV10 single point with band energies, 7 runs (20 atoms, 120 k-points, spin-polarised): from 21 s (bands at 1 k-point) to 2.0 min (bands at 320 k-points) on 16 vCPUs (AMD EPYC), summing to 8.6 min.", "BoltzTraP2, band interpolation and Boltzmann transport (20 atoms, 10 bands, 654 irreducible k-points): 33 s on 4 vCPUs (AMD EPYC).", "Together these used 2.3 vCPU-hours."]}}